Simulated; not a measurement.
{"formula": "Cs(NH3)NH2", "space_group": "Pnma", "property": "Seebeck coefficient against doping and temperature", "of": {"carriers": "electrons"}, "method": {"name": "Boltzmann equation at a constant relaxation time, on HSE06's bands with spin–orbit coupling, as our own script fitted them to its levels and r²SCAN's", "program": "The DFT code and BoltzTraP2 26.3.1", "known_error": "In our only tests with gaps over 1 eV in r²SCAN, on three oxides and TiCoSb, whose gaps reach 2.2 eV, it fell short of all 14 measured coefficients, typically by a third. Our checks add no k-points between the lines that a note describes, so a value can occasionally be off by several times what they show, above all where many bands cross near an edge, as in a supercell."}, "notes": ["Each mass is that of one parabolic band with as many electrons and the same conductivity or Seebeck coefficient.", "The values without an axis are for grains of all orientations side by side.", "While one sign of carrier conducts, the coefficient depends on how the relaxation time changes with energy, and not on its length. The second set of values has scattering in proportion to the density of states, which in doped crystals missed measurements by more, nearly always falling short, and sometimes had the wrong sign.", "The highest power factor is sought among the dopings of 10¹⁷ to 10²¹ per cm³ that give the coefficient the carriers' own sign, and leave the Fermi level within 0.5 eV of the gap.", "Doping only moves the Fermi level in the static crystal's bands, which is crude at 10²¹ per cm³. Phonon drag and polarons are left out, and whether the crystal can be so doped or so heated isn't calculated.", "The remaining notes are on the crystal's structure and ground state.", "The gap in r²SCAN is typically 20 to 30% too narrow, by our tests."], "caution": "The crystal's structure or ground state is in some doubt; see the notes after the results.", "values": {"net_doping_per_cm3": [1e+18, 1e+19, 1e+20, 1e+21], "seebeck_coefficient_microvolt_per_K": {"300 K": [-381, -193, -58, null], "600 K": [-471, -276, -108, null], "900 K": [-525, -328, -148, null]}, "seebeck_coefficient_with_scattering_by_density_of_states_microvolt_per_K": {"300 K": [-337, -153, -36, null], "600 K": [-424, -231, -73, null], "900 K": [-475, -280, -106, null]}, "seebeck_coefficient_by_axis_microvolt_per_K": {"a": {"300 K": [-382, -193, -59, null], "600 K": [-472, -277, -109, null], "900 K": [-526, -330, -150, null]}, "b": {"300 K": [-381, -192, -58, null], "600 K": [-471, -276, -108, null], "900 K": [-524, -328, -148, null]}, "c": {"300 K": [-381, null, -58, null], "600 K": [-471, -276, -108, null], "900 K": [-524, -328, -147, null]}}, "conductivity_over_relaxation_time_1e18_per_ohm_m_s": {"300 K": [0.066, 0.66, 6.3, null], "600 K": [0.065, 0.64, 6.2, null], "900 K": [0.063, 0.63, 6.0, null]}, "conductivity_over_relaxation_time_by_axis_1e18_per_ohm_m_s": {"a": {"300 K": [0.068, 0.67, 6.4, null], "600 K": [0.066, 0.66, 6.3, null], "900 K": [0.064, 0.64, 6.2, null]}, "b": {"300 K": [0.071, 0.7, 6.7, null], "600 K": [0.069, 0.69, 6.5, null], "900 K": [0.067, 0.66, 6.4, null]}, "c": {"300 K": [0.061, null, 5.8, null], "600 K": [0.059, 0.59, 5.6, null], "900 K": [0.057, 0.57, 5.5, null]}}, "fermi_level_above_the_conduction_band_bottom_eV": {"300 K": [-0.05, 0.02, 0.18, null], "600 K": [-0.15, -0.03, 0.17, null], "900 K": [-0.28, -0.09, 0.14, null]}, "conductivity_mass_in_electron_masses": {"300 K": [0.42, 0.43, 0.45, null], "600 K": [0.44, 0.44, 0.46, null], "900 K": [0.45, 0.45, 0.47, null]}, "seebeck_mass_in_electron_masses": {"300 K": [0.42, 0.42, 0.42, null], "600 K": [0.42, 0.42, 0.43, null], "900 K": [0.43, 0.43, 0.43, null]}, "highest_power_factor_over_relaxation_time_1e10_W_per_m_K2_s": {"300 K": 2.7, "600 K": 7.4, "900 K": 13}, "doping_at_that_power_factor_per_cm3": {"300 K": 2e+19, "600 K": 7e+19, "900 K": 1e+20}, "seebeck_coefficient_at_that_power_factor_microvolt_per_K": {"300 K": -130, "600 K": -132, "900 K": -136}, "gap_of_these_bands_eV": 3.93}, "structure": {"cell": {"a": 7.167, "b": 5.336, "c": 9.915}, "sites": [["Cs", "4c", 0.2205, 0.25, 0.071], ["N", "4c", 0.1426, 0.25, 0.376], ["N", "4c", 0.4945, 0.25, 0.7398], ["H", "4c", 0.1252, 0.25, 0.4784], ["H", "4c", 0.1362, 0.25, 0.756], ["H", "4c", 0.2849, 0.25, 0.3667], ["H", "8d", 0.0488, 0.5933, 0.2928]], "relaxed_in": "r²SCAN", "starting_structure": "a calculated one from the Materials Project"}, "ground_state": {"method": "r²SCAN", "program": "dft", "energy_above_hull_meV_per_atom": 0, "magnetic_order": "none"}, "notes_on_the_results": {"notes": ["The bands are r²SCAN's, corrected by a fit to HSE06's own levels at 40 k-points. Near the edges the fit misses a point that is left out of it by about 1 meV, on average.", "The bands have a gap of 3.93 eV, against a gap of 3.14 eV in r²SCAN with spin–orbit coupling.", "Within 0.3 eV of their bottom, the conduction bands have minima at Γ (one valley).", "The sums count the calculated bands' states within 1.2 eV of the band edges, with BoltzTraP2's limit on the Fermi function's argument (fd._FD_XMAX) set to 60. For the second set, our script finds the mean squared velocity at each energy in bins of 0.005 meV, on up to eight randomly shifted k-meshes.", "BoltzTraP2 interpolated the bands from 289 k-points that symmetry leaves distinct, and misses further points near the edges by about 1 meV. The crystal's lattice planes lie up to 9.9 Å apart, so each k-point near a band edge was put on a line of 12 across the zone, at right angles to those planes. As a check, the sums were repeated with lines of half as many, and with a Fourier series that is smoother from one line to the next, each time with other random shifts. That changes the given tables of Seebeck coefficients and conductivities by 5% or less, with a coefficient's size taken as at least 86 μV/K and at most 500. Any that it changes by over 5%, or doesn't give, is null, as is an axis's coefficient wherever its conductivity is. So is any mass or power factor that rests on one, or itself changes by over 10%, or whose best doping isn't settled.", "A Seebeck coefficient is also null where the Fermi level would lie over 0.5 eV beyond the gap, which wasn't calculated.", "The remaining notes are on the crystal's structure and ground state.", "Learned potentials relaxed some other structures of this formula and put them higher, and DFT didn't calculate them, so one may still be lower."]}, "run_times": {"this_property": ["r²SCAN+SOC single point with band energies, 4 runs (32 atoms, 36 k-points): from 28 s (bands at 84 k-points) to 47 s (bands at 27 k-points) on 16 vCPUs, summing to 2.2 min.", "Gaussian-process model of a hybrid's correction to the bands, 3 runs: 1 to 2 s each on 4 vCPUs (AMD EPYC), summing to 5 s.", "HSE06+SOC single point with band energies, 2 runs (32 atoms, 12 k-points, light settings): 85 s (bands at 15 k-points) and 6.2 min (bands at 19 k-points) on 16 vCPUs.", "r²SCAN+SOC single point with band energies, 2 runs (32 atoms, 36 k-points, bands at 94 k-points): 83 to 90 s each on 16 vCPUs (Intel Xeon).", "BoltzTraP2, band interpolation and Boltzmann transport, 3 runs (32 atoms, 6 bands): from 7 s to 9 s (both of those: 289 irreducible k-points) on 4 vCPUs (Intel Xeon), summing to 23 s.", "BoltzTraP2, band interpolation and search for valleys (32 atoms, 6 bands, 107 irreducible k-points): 2 s on 4 vCPUs (Intel Xeon).", "Together these used 3.4 vCPU-hours."]}}